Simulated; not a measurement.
{"formula": "Al2TeSCl2", "space_group": "Cm", "property": "band gap's change with temperature", "method": {"name": "the non-adiabatic theory of Allen, Heine and Cardona, with r²SCAN's electrons and harmonic phonons from displaced atoms in a supercell", "program": "VASP 6.6.1, with our DFT code for the Born charges and the electronic permittivity; UPET 0.3.1 for the learned potentials; phonopy 4.13.0 to test the phonons; and our own scripts for the force constants, the longest polar waves and Fröhlich's estimate", "known_error": "In our tests on tetrahedral group IV, III–V and II–VI semiconductors, 12 slopes near 300 K were typically 12% off measurement, mostly too gentle, and 15 zero-point shifts 40% off (most against the values in Miglio et al., arXiv:2011.12765), mostly too large in size, but other crystals may err far more: in LiH the method missed nearly all of the gap's measured fall from 0 to 300 K."}, "notes": ["Any expansion would have been doubtful here, as the learned potential that gives it has no dispersion, which layers, chains and molecules need.", "The phonons were calculated in one supercell, of 72 atoms and with one wave vector for its electrons, and interpolated to a mesh of 24×24×12, with a correction for longer polar waves.", "A broadening of the levels by 20 meV leaves the polar phonons' part of the slope unsure by about 20%, and usually too steep.", "The interpolation has the atoms' dipoles but not their quadrupoles, which overstates the piezoelectric coupling to sound, and can steepen the gap's fall by a few hundredths of a meV/K.", "With Te, spin–orbit coupling can change an edge and its shift.", "Each shift, and each change of the cell, is from the static crystal, whose atoms are at rest. A band edge's shift is positive upward in energy. The edges' wave vectors are the ground state's, and a real or warm crystal may order its valleys otherwise. Excitons, spin–orbit coupling and the phonons' anharmonicity are left out.", "The vibrations are calculated without rVV10, in the cell that was relaxed with it.", "Fröhlich's binding, αħω, is what the field of the polar phonons alone would give a carrier at its band edge, and is only for comparison. Its mass is the square of the mean of √m over directions and over the edge's bands, a polar phonon's energy from the edge.", "A band edge's k is in the reciprocal vectors of the cell that is given.", "The remaining notes are on the crystal's structure and ground state.", "The gap in r²SCAN+rVV10 is typically 20 to 30% too narrow, by our tests."], "caution": "Some of these results are doubtful; see the notes after them.", "structure": {"cell": {"a": 14.525, "b": 3.849, "c": 6.775, "beta": 118.33}, "sites": [["Al", "2a", 0, 0, 0], ["Al", "2a", 0.3582, 0, 0.1093], ["Te", "2a", 0.5644, 0, 0.2933], ["S", "2a", 0.8216, 0, 0.887], ["Cl", "2a", 0.0452, 0, 0.7474], ["Cl", "2a", 0.2938, 0, 0.3292]], "relaxed_in": "r²SCAN+rVV10", "starting_structure": "a calculated one from the Open Quantum Materials Database"}, "values": {"slope_at_300_K_meV_per_K": null, "zero_point_shift_meV": null, "shift_at_300_K_meV": null}, "ground_state": {"method": "r²SCAN+rVV10", "program": "our DFT code", "energy_above_hull_meV_per_atom": 59, "band_gap_eV": 2.76, "band_gap_with_spin_orbit_eV": 2.7, "magnetic_order": "none"}, "notes_on_the_results": {"notes": ["No value is given.", "In r²SCAN a phonon branch is imaginary or nearly so between the wave vectors that were calculated.", "Either the crystal is close to a distortion or the interpolation fails, and harmonic averages can't be trusted.", "The run's numbers follow all the same, and may be far off.", "At a fixed lattice, zero-point motion moves the valence edge (at the zone-boundary point k = (1, 0, 0)) by +105 meV and the conduction edge (at Γ) by −82, and so the gap by −188.", "At 300 K these are +208, −162 and −370 meV.", "For comparison, the long-range field of polar phonons alone would bind a hole by 58 meV (α = 1.8, with ⟨√m⟩² = 1.1 electron masses), and an electron by 48 meV (α = 1.5, with ⟨√m⟩² = 0.69 electron masses).", "That is Fröhlich's αħω, with ε∞ = 3.7, ε₀ = 5.6 and a mean polar phonon of 32 meV.", "The phonons' mean energy is 27 meV.", "The atoms' root mean square displacements along one axis at 0 and 300 K are, in pm: Al 5.8 and 15.0; S 5.9 and 15.6; Cl 7.2 and 19.7; Te 4.4 and 14.4.", "The thermal expansion is left out, since in the learned potential PET-OMAD, which relaxes the structure in place of DFT, some modes change so steeply with strain that the approximation fails by 300 K, as it does near a soft mode or in a very anharmonic crystal.", "Taken at face value it gives a mean linear coefficient of 1.5 × 10⁻⁶/K.", "Without the expansion there are no totals.", "At a fixed lattice, the gap changes by −0.845 meV/K near 300 K.", "None of these shifts is settled.", "Halving that mesh moves the shifts at 0 and 300 K by 27 and 4 meV, and the slope by 0.15 meV/K, so they are rough.", "Some phonons come out imaginary or next to zero from the interpolation, and the imaginary ones are left out.", "Cl moves so far that anharmonicity, which is left out, probably matters at 300 K.", "A second run, in a wider supercell, could outlast the 20 hours that a run is given here.", "In VASP's runs for the vibrations, the gap between the wave vectors of the ground state's edges is 2.79 eV before any shift.", "The modes that slide, turn and bend the chains are therefore rough, and so is the slope, which they feed."]}, "run_times": {"this_property": ["Our DFT code, r²SCAN single point (6 atoms, 96 k-points): 9 s on 4 vCPUs (Intel Xeon).", "Our DFT code, r²SCAN DFPT permittivity and Born charges with their ground state (6 atoms, 96 k-points, further k-points of its own for the field's response): 20 s on 16 vCPUs (Intel Xeon).", "The learned potential PET-OMAD, relaxation, and quasi-harmonic phonons in supercells (6-atom unit cell): 79 s on 4 vCPUs (AMD EPYC).", "Our DFT code, r²SCAN+rVV10 single point with band energies, 3 runs (6 atoms, 60 k-points): from 6 s (bands at 10 k-points) to 8 s (bands at 20 k-points) on 4 vCPUs (Intel Xeon), summing to 22 s."]}}